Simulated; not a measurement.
{"series": "Ions by the loss of O from ReOₙMe, in the gas", "what_changes": "the number of O ligands, n", "about": "These values are gathered from the members' own records, and the series may have further members that aren't given here. A pair of members is compared in the methods that have both. The methods disagree on it if two put it in opposite orders, each by more than any stated margin, and it's otherwise too close to tell if one is within that margin. Signs are counted likewise. A percentage is null where the mean size is within the margin. Agreement between methods doesn't show that they're right.", "quantities": [{"quantity": "the threshold at 0 K of dissociative attachment, with the electron on what is lost, in eV", "methods_and_checks": ["A threshold is the least energy that an electron has to bring for the parts at rest, with no barrier or resonance calculated, and a negative one means that the step gives out energy. Single points in PySCF, in a triple-zeta basis with diffuse functions (quadruple zeta for CCSD(T)), on ωB97X-D3(BJ) structures, with a shared spin–orbit shift and, unless the value is vertical, zero-point energy. A member may never have been made. Each ion has the lowest form that any start reached. Other isomers weren't searched for, and may lie lower. Thresholds of attachment aren't checked against measurements."], "members": [{"member": "e⁻ + Re(O)Me → ReMe + O⁻", "note": "The spin–orbit shift, which is only rough for a transition metal's ions, is 0.35 eV for this value.", "ωB97M-V": 4.84, "PBE0-D3(BJ)": 5.05, "r²SCAN-D4": 5.45, "B2GP-PLYP-D3(BJ)": 5.28, "CCSD(T)": 5.05}, {"member": "e⁻ + ReO2Me → Re(O)Me + O⁻", "ωB97M-V": 5.22, "PBE0-D3(BJ)": 5.36, "r²SCAN-D4": 5.62, "B2GP-PLYP-D3(BJ)": 5.68, "CCSD(T)": 5.5}, {"member": "e⁻ + ReO3Me → ReO2Me + O⁻", "ωB97M-V": 4.88, "PBE0-D3(BJ)": 5.17, "r²SCAN-D4": 5.44, "B2GP-PLYP-D3(BJ)": 5.37, "CCSD(T)": 5.16}], "agreement": {"margin": 0.05, "all methods": {"on_each_member's_sign": {"agree": 3, "disagree": 0}, "on_each_pair's_order": {"agree": 2, "disagree": 0, "too_close_to_tell": 1}}, "PBE0-D3(BJ) against ωB97M-V": {"on_each_member's_sign": {"agree": 3, "disagree": 0}, "on_each_pair's_order": {"agree": 2, "disagree": 0, "too_close_to_tell": 1}, "mean_difference": 0.213, "mean_absolute_difference_as_percent_of_the_mean_size": 4.3, "mean_absolute_difference_in_changes_between_members_as_percent_of_their_mean_size": 39.5}, "r²SCAN-D4 against ωB97M-V": {"on_each_member's_sign": {"agree": 3, "disagree": 0}, "on_each_pair's_order": {"agree": 2, "disagree": 0, "too_close_to_tell": 1}, "mean_difference": 0.523, "mean_absolute_difference_as_percent_of_the_mean_size": 10.5, "mean_absolute_difference_in_changes_between_members_as_percent_of_their_mean_size": 55.3}, "B2GP-PLYP-D3(BJ) against ωB97M-V": {"on_each_member's_sign": {"agree": 3, "disagree": 0}, "on_each_pair's_order": {"agree": 2, "disagree": 0, "too_close_to_tell": 1}, "mean_difference": 0.463, "mean_absolute_difference_as_percent_of_the_mean_size": 9.3, "mean_absolute_difference_in_changes_between_members_as_percent_of_their_mean_size": 13.2}, "CCSD(T) against ωB97M-V": {"on_each_member's_sign": {"agree": 3, "disagree": 0}, "on_each_pair's_order": {"agree": 2, "disagree": 0, "too_close_to_tell": 1}, "mean_difference": 0.257, "mean_absolute_difference_as_percent_of_the_mean_size": 5.2, "mean_absolute_difference_in_changes_between_members_as_percent_of_their_mean_size": 18.4}}}, {"quantity": "the threshold at 0 K of dissociative ionisation, in eV", "methods_and_checks": ["A threshold is the least energy that an electron has to bring for the parts at rest, with no barrier or resonance calculated, and a negative one means that the step gives out energy. Single points in PySCF, in a triple-zeta basis with diffuse functions (quadruple zeta for CCSD(T)), on ωB97X-D3(BJ) structures, with a shared spin–orbit shift and, unless the value is vertical, zero-point energy. A member may never have been made. Each ion has the lowest form that any start reached. Other isomers weren't searched for, and may lie lower. The check that follows covers only the members that are marked as within it. On 16 measured thresholds of dissociative ionisation (of halomethanes, three hydrides and three carbonyls), ωB97M-V is off by a mean of 0.25 eV (2.1%), which passes the limit of 3% that was set beforehand, as do its trends."], "members": [{"member": "e⁻ + Re(O)Me → ReMe⁺ + O + 2 e⁻", "note": "CCSD(T) is unsure, since its triples move it by 0.83 eV for this value. The spin–orbit shift, which is only rough for a transition metal's ions, is 0.39 eV for this value.", "ωB97M-V": 13.61, "PBE0-D3(BJ)": 13.33, "r²SCAN-D4": 13.76, "B2GP-PLYP-D3(BJ)": 13.81, "CCSD(T)": 13.54}, {"member": "e⁻ + ReO2Me → Re(O)Me⁺ + O + 2 e⁻", "note": "CCSD(T) is unsure, since its triples move it by 0.73 eV for this value. The doublet of Re(O)Me⁺ lies too close to its quartet to be sure of its spin.", "ωB97M-V": 15.12, "PBE0-D3(BJ)": 14.93, "r²SCAN-D4": 15.29, "B2GP-PLYP-D3(BJ)": 15.54, "CCSD(T)": 15.25}, {"member": "e⁻ + ReO3Me → ReO2Me⁺ + O + 2 e⁻", "ωB97M-V": 15.42, "PBE0-D3(BJ)": 15.38, "r²SCAN-D4": 15.63, "B2GP-PLYP-D3(BJ)": 15.51, "CCSD(T)": 15.49}], "agreement": {"margin": 0.05, "all methods": {"on_each_member's_sign": {"agree": 3, "disagree": 0}, "on_each_pair's_order": {"agree": 2, "disagree": 0, "too_close_to_tell": 1}}, "PBE0-D3(BJ) against ωB97M-V": {"on_each_member's_sign": {"agree": 3, "disagree": 0}, "on_each_pair's_order": {"agree": 3, "disagree": 0}, "mean_difference": -0.17, "mean_absolute_difference_as_percent_of_the_mean_size": 1.2, "mean_absolute_difference_in_changes_between_members_as_percent_of_their_mean_size": 13.3}, "r²SCAN-D4 against ωB97M-V": {"on_each_member's_sign": {"agree": 3, "disagree": 0}, "on_each_pair's_order": {"agree": 3, "disagree": 0}, "mean_difference": 0.177, "mean_absolute_difference_as_percent_of_the_mean_size": 1.2, "mean_absolute_difference_in_changes_between_members_as_percent_of_their_mean_size": 3.3}, "B2GP-PLYP-D3(BJ) against ωB97M-V": {"on_each_member's_sign": {"agree": 3, "disagree": 0}, "on_each_pair's_order": {"agree": 2, "disagree": 0, "too_close_to_tell": 1}, "mean_difference": 0.237, "mean_absolute_difference_as_percent_of_the_mean_size": 1.6, "mean_absolute_difference_in_changes_between_members_as_percent_of_their_mean_size": 18.2}, "CCSD(T) against ωB97M-V": {"on_each_member's_sign": {"agree": 3, "disagree": 0}, "on_each_pair's_order": {"agree": 3, "disagree": 0}, "mean_difference": 0.0433, "mean_absolute_difference_as_percent_of_the_mean_size": 0.6, "mean_absolute_difference_in_changes_between_members_as_percent_of_their_mean_size": 11.0}}}, {"quantity": "the threshold at 0 K of dissociative attachment, with the electron on what remains, in eV", "methods_and_checks": ["A threshold is the least energy that an electron has to bring for the parts at rest, with no barrier or resonance calculated, and a negative one means that the step gives out energy. Single points in PySCF, in a triple-zeta basis with diffuse functions (quadruple zeta for CCSD(T)), on ωB97X-D3(BJ) structures, with a shared spin–orbit shift and, unless the value is vertical, zero-point energy. A member may never have been made. Each ion has the lowest form that any start reached. Other isomers weren't searched for, and may lie lower. Thresholds of attachment aren't checked against measurements."], "members": [{"member": "e⁻ + Re(O)Me → ReMe⁻ + O", "note": "CCSD(T) is unsure, since its triples move it by 0.62 eV for this value. The spin–orbit shift, which is only rough for a transition metal's ions, is 0.36 eV for this value.", "ωB97M-V": 5.79, "PBE0-D3(BJ)": 5.89, "r²SCAN-D4": 6.38, "B2GP-PLYP-D3(BJ)": 6.2, "CCSD(T)": 5.79}, {"member": "e⁻ + ReO2Me → Re(O)Me⁻ + O", "note": "The methods disagree on the spin of Re(O)Me⁻: the doublet is lower in r²SCAN-D4 and B2GP-PLYP-D3(BJ), by up to 0.05 eV. The relaxed Re(O)Me⁻ is taken as the quartet in every method. CCSD(T) is unsure, since its triples move it by 0.61 eV for this value.", "ωB97M-V": 5.6, "PBE0-D3(BJ)": 5.71, "r²SCAN-D4": 6.14, "B2GP-PLYP-D3(BJ)": 6.11, "CCSD(T)": 5.81}, {"member": "e⁻ + ReO3Me → ReO2Me⁻ + O", "note": "CCSD(T) is unsure, since its triples move it by 0.62 eV for this value.", "ωB97M-V": 4.18, "PBE0-D3(BJ)": 4.46, "r²SCAN-D4": 4.94, "B2GP-PLYP-D3(BJ)": 4.78, "CCSD(T)": 4.46}], "agreement": {"margin": 0.05, "all methods": {"on_each_member's_sign": {"agree": 3, "disagree": 0}, "on_each_pair's_order": {"agree": 2, "disagree": 0, "too_close_to_tell": 1}}, "PBE0-D3(BJ) against ωB97M-V": {"on_each_member's_sign": {"agree": 3, "disagree": 0}, "on_each_pair's_order": {"agree": 3, "disagree": 0}, "mean_difference": 0.163, "mean_absolute_difference_as_percent_of_the_mean_size": 3.1, "mean_absolute_difference_in_changes_between_members_as_percent_of_their_mean_size": 11.2}, "r²SCAN-D4 against ωB97M-V": {"on_each_member's_sign": {"agree": 3, "disagree": 0}, "on_each_pair's_order": {"agree": 3, "disagree": 0}, "mean_difference": 0.63, "mean_absolute_difference_as_percent_of_the_mean_size": 12.1, "mean_absolute_difference_in_changes_between_members_as_percent_of_their_mean_size": 13.7}, "B2GP-PLYP-D3(BJ) against ωB97M-V": {"on_each_member's_sign": {"agree": 3, "disagree": 0}, "on_each_pair's_order": {"agree": 3, "disagree": 0}, "mean_difference": 0.507, "mean_absolute_difference_as_percent_of_the_mean_size": 9.8, "mean_absolute_difference_in_changes_between_members_as_percent_of_their_mean_size": 11.8}, "CCSD(T) against ωB97M-V": {"on_each_member's_sign": {"agree": 3, "disagree": 0}, "on_each_pair's_order": {"agree": 2, "disagree": 0, "too_close_to_tell": 1}, "mean_difference": 0.163, "mean_absolute_difference_as_percent_of_the_mean_size": 3.1, "mean_absolute_difference_in_changes_between_members_as_percent_of_their_mean_size": 17.4}}}]}